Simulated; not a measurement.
{"formula": "C6H6CuIN2O", "space_group": "P2_1/c", "property": "band gap", "method": {"name": "HSE06, without phonons or spin–orbit coupling, but for the values that name the coupling", "program": "dft", "known_error": "In our tests on 80 compounds of Cu or Ag, HSE06 missed the measured gap by 0.35 eV on average, and was usually too narrow."}, "notes": ["The change that spin–orbit coupling makes to the gap is from HSE06 made self-consistent with it.", "Coordinates of k are in the reciprocal axes of the conventional cell.", "The remaining notes are on the crystal's structure and ground state.", "Another structure of this formula may hold other molecules, as an isomer does, and then isn't a form of the same compound.", "r²SCAN binds monovalent Cu in halides too weakly against divalent Cu and the metal, by 0.3 to 0.5 eV for each Cu atom in our tests against measurement. So it makes the real CuCl, CuBr and CuI unstable, and halides with less Cu too stable."], "values": {"band_gap_eV": 2.4, "gap_type": "direct", "valence_top_at": "zone-boundary point k = (0.5, 0, 0)", "conduction_bottom_at": "zone-boundary point k = (0.5, 0, 0)", "least_direct_gap_eV": 2.4, "band_gap_with_spin_orbit_eV": 2.33, "least_direct_gap_with_spin_orbit_eV": 2.33}, "structure": {"cell": {"a": 13.383, "b": 3.98, "c": 16.31, "beta": 108.42}, "sites": [["Cu", "4e", 0.0683, 0.0362, 0.2536], ["C", "4e", 0.1495, 0.214, 0.6203], ["C", "4e", 0.2202, 0.1307, 0.5775], ["C", "4e", 0.2786, 0.0192, 0.2285], ["C", "4e", 0.325, 0.2286, 0.6124], ["C", "4e", 0.3547, 0.097, 0.1904], ["C", "4e", 0.4052, 0.1389, 0.5696], ["O", "4e", 0.4981, 0.0921, 0.6136], ["N", "4e", 0.177, 0.1098, 0.1942], ["N", "4e", 0.3695, 0.1077, 0.4836], ["H", "4e", 0.0676, 0.1384, 0.5952], ["H", "4e", 0.193, -0.0171, 0.5189], ["H", "4e", 0.2987, 0.6228, 0.7883], ["H", "4e", 0.2952, 0.3237, 0.95], ["H", "4e", 0.419, 0.0419, 0.4492], ["H", "4e", 0.4355, 0.0196, 0.2211], ["I", "4e", 0.1146, 0.5507, 0.3658]], "relaxed_in": "r²SCAN+rVV10", "starting_structure": "a measured one from the Crystallography Open Database"}, "ground_state": {"method": "r²SCAN+rVV10", "program": "dft", "energy_above_hull_meV_per_atom": 186, "band_gap_eV": 1.45, "band_gap_with_spin_orbit_eV": 1.41, "magnetic_order": "none"}, "notes_on_the_results": {"notes": ["The conduction bands are as low at the zone-boundary point k = (0, 0.5, 0), to within 0.01 eV.", "The remaining notes are on the crystal's structure and ground state.", "Its volume ends 6% smaller than in the measured structure from which it began. The calculation leaves out thermal and zero-point expansion.", "Another structure of this formula, a measured one (COD 7110881) in space group P2_1/c too but with its atoms arranged differently, lies 130 meV per atom above the crystal."]}, "run_times": {"this_property": ["HSE06 single point with band energies, 2 runs (68 atoms): 85 s (6 k-points, bands at 3 k-points) and 92 s (15 k-points, bands at 7 k-points) on 32 vCPUs (Intel Xeon).", "HSE06+SOC single point with band energies (68 atoms, 6 k-points, bands at 3 k-points): 10 min on 32 vCPUs (Intel Xeon).", "Together these used 6.9 vCPU-hours."]}}